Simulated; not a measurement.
{"what": "Modifying a surface, as before an etch: added H, on bare GaAs(110)", "coverage": "4 H atoms in the cell, which is 3.0 per nm², or 2/3 for each (1×1) cell of the unreconstructed face", "series": "The coverage changes, through 2, 4, 6, 8, 12, 16, 18 and 24 in the cell.", "method": "Plane-wave PAW DFT in our DFT code, with a smooth cutoff centred on 570 eV, a Γ-centred 3×3 mesh, a dipole correction, and Gaussian smearing of 0.02 eV, extrapolated to zero. Slabs and gases were relaxed in r²SCAN+rVV10. RPBE, rev-vdW-DF2 and HSE06 are single points on the r²SCAN+rVV10 structures and lattice, and of those only rev-vdW-DF2 has dispersion. The cell keeps the untreated lattice, so a modified layer can be strained. Energies have no zero-point, thermal or spin–orbit terms, and none is a barrier. Each slab's energy had a search for lower electronic states, spin-polarised ones included (a lighter one in HSE06). Each gas is the lowest of a few shapes, in each functional's own lowest spin, which needn't be the measured ground state.", "starting_surface": "Ga₃₀As₃₀, over 135.3 Å². The slab was cut from the bulk crystal, with 5 atomic layers and a bare, relaxed back. The lowest 2 are held.", "search": "Basin hopping with short anneals, on the learned potentials PET-MAD-XS and PET-MAD-S (1.6), which have no spin, tried 5,268 structures, with the added atoms on the surface, in its bonds and beneath it. The lowest structures on like materials and with other added elements were also tried here, first on a learned potential. The surface's own atoms could move, but none was added or lost. A structure didn't count if a molecule had come off (but for a hydride that hydrogen bonds hold), if two like added atoms had bonded, if one lay among the held atoms, or if it stood over 6 Å above the starting top. DFT calculated 16 of them and relaxed 9, with PET-MAD-S choosing the optimiser's steps. The lowest in this cell needn't be the real surface's form, nor one that it can reach.", "known_errors": "This kind's check against measurements passed for structures, and missed for energies and levels. In r²SCAN+rVV10, 25 bond lengths of adatoms on metals, Si and Ge were off by a mean 1.3% (0.03 Å), and the commonest site was right in all 30 layers, though for I on Ni(100) the lowest structure was a rebuilt one, and not the measured overlayer. It overbound H, O, Cl and I on metals by a mean 12% of the bond to the free atom (0.41 eV in 14 cases, against a mark of 8%), and by 28% in the four with a halogen. On those 14, rev-vdW-DF2 erred by 12% and RPBE by 5%. They take the lowest calculated coverage, which can be below the measured one. In r²SCAN+rVV10, eight changes of a work function, ionisation energy or electron affinity were off by a mean 38% (0.51 eV, against a mark of 25%), and 11 of 12 measured signs were right. The largest error was 87% (2.6 eV), for O on diamond, where the search found a rebuilt layer that the real surface needn't have. No binding energy was checked on a semiconductor. Against nine measured enthalpies of reactions among main-group gases, the bare electronic energies were off by a mean 2% (0.16 eV) in r²SCAN+rVV10, 8% in RPBE, 5% in rev-vdW-DF2 and 2% in HSE06. Against four of tungsten's fluorides, which also lack spin–orbit coupling, r²SCAN+rVV10 overbound by a mean 7% (0.9 eV). Removal energies haven't been checked against measurements, and aren't etch rates. They can jump by several eV between coverages, with how well the hole heals. Of about 1,600 whose remaining atoms another calculation also reached, a fifth were over 10% lower with the rest in its lowest known form. RPBE's removal energies can be far below the others'. In one test each on Si, TiN and HfO₂, relaxing the slabs in RPBE at its own volume raised them by 1, 5 and 19% (up to 0.65 eV), which closed under a fifth of that difference. A second search, twice as hard and from another seed, ended over 0.05 eV a cell above or below the first in 3 of 78 plain overlayers, and in 33 of 76 rebuilt layers. Those 33 differed by a median 3% of the mean reaction energy (0.04 eV), and four by over 10%. On the same structures and one k-point, VASP differed from our DFT code by a mean 0.7% in both 173 reaction energies (0.01 eV) and 100 removal energies (0.03 eV).", "lowest_structure_in_r²SCAN+rVV10": "The added atoms lie on the surface, and break none of its back bonds.", "reaction_energies_eV (negative is downhill)": [{"reaction": "1/2 H₂(g) → H(surface)", "mean_from_the_starting_surface": {"r²SCAN+rVV10": -0.12, "RPBE": 0.06, "rev-vdW-DF2": -0.03, "HSE06": -0.09}, "methods_on_its_sign": "they disagree", "mean_from_2_to_4_in_the_cell": {"r²SCAN+rVV10": -0.16, "RPBE": 0.03, "rev-vdW-DF2": -0.06, "HSE06": -0.13}}, {"reaction": "H(g) → H(surface)", "mean_from_the_starting_surface": {"r²SCAN+rVV10": -2.46, "RPBE": -2.23, "rev-vdW-DF2": -2.46, "HSE06": -2.36}, "methods_on_its_sign": "they agree"}], "taking_off_an_atom": {"about": "The energy to take one atom of the surface into the gas, alone or with ligands from within 5 Å. PET-MAD-S ranked up to 12 unlike atoms that have enough within that reach, mostly with only their own and the nearest others, and DFT relaxed what the easiest of those left behind. That had no further search, so each value is an upper bound on its reaction's energy in this cell. A lone atom was taken from a modified site. Bonds and moves are net changes, since a like atom can drop into the hole. Only these products were tried.", "from_this_surface": [{"leaves_as": "GaH(g)", "its_unpaired_electrons_in_r²SCAN+rVV10": 0, "energy_eV": {"r²SCAN+rVV10": 4.13, "RPBE": 2.79, "rev-vdW-DF2": 3.27, "HSE06": 3.74}, "methods_on_the_sign": "they agree", "bonds_cut": {"As–Ga": 3}, "net_bonds_gained_by_the_rest": {"As–As": 1}, "its_ligands": "It had 1 of its 1 ligand already.", "atoms_tried": 10, "largest_move_of_the_rest_Å": 1.33, "with_the_rest_in_its_lowest_known_form": {"about": "Another calculation reached a lower structure of the remaining atoms, by taking GaF₃ off the surface with added HF (3 in the cell). Getting there from this one may take several hops, which weren't calculated.", "energy_eV": {"r²SCAN+rVV10": 3.64, "RPBE": 2.44, "rev-vdW-DF2": 2.9, "HSE06": 3.23}}}, {"leaves_as": "GaH₃(g)", "its_unpaired_electrons_in_r²SCAN+rVV10": 0, "energy_eV": {"r²SCAN+rVV10": 4.14, "RPBE": 2.78, "rev-vdW-DF2": 3.36, "HSE06": 3.85}, "methods_on_the_sign": "they agree", "bonds_cut": {"As–Ga": 3, "Ga–H": 1, "As–H": 1}, "net_bonds_gained_by_the_rest": {"As–As": 1}, "its_ligands": "It had 1 of its 3 ligands, and took 2 from other atoms.", "atoms_tried": 4, "largest_move_of_the_rest_Å": 1.1, "with_the_rest_in_its_lowest_known_form": {"about": "Another calculation reached a lower structure of the remaining atoms, by taking GaF off the surface with added HF (1 in the cell). Getting there from this one may take several hops, which weren't calculated.", "energy_eV": {"r²SCAN+rVV10": 3.19, "RPBE": 1.92, "rev-vdW-DF2": 2.53, "HSE06": 2.84}}}, {"leaves_as": "AsH₃(g)", "its_unpaired_electrons_in_r²SCAN+rVV10": 0, "energy_eV": {"r²SCAN+rVV10": 2.78, "RPBE": 1.35, "rev-vdW-DF2": 1.97, "HSE06": 2.34}, "methods_on_the_sign": "they agree", "bonds_cut": {"As–Ga": 3, "Ga–H": 2}, "net_bonds_gained_by_the_rest": {"Ga–Ga": 1}, "its_ligands": "It had 1 of its 3 ligands, and took 2 from other atoms.", "atoms_tried": 3, "largest_move_of_the_rest_Å": 1.29}], "from_the_starting_surface": [{"leaves_as": "Ga(g)", "its_unpaired_electrons_in_r²SCAN+rVV10": 1, "energy_eV": {"r²SCAN+rVV10": 5.01, "RPBE": 3.89, "rev-vdW-DF2": 4.36, "HSE06": 4.7}, "methods_on_the_sign": "they agree", "bonds_cut": {"As–Ga": 3}, "net_bonds_gained_by_the_rest": {"As–As": 1}, "atoms_tried": 2, "largest_move_of_the_rest_Å": 1.27}]}, "the_modified_layer": {"about": "All in r²SCAN+rVV10, as means over each group. For the surface's own atoms, two numbers are the values before and after the modification. Bonds are judged by distance. A back bond joins two of the starting surface's atoms, other than H and terminal groups, and counts as broken once it's 25% longer or another atom has gone into it. ICOHP (more negative for a stronger covalent bond, and not a bond energy) and the bond order ICOBI come from our DFT code's own, still provisional projection, and compare only between bonds of the same elements. Bader's charges are left out where their basins are in doubt. Löwdin's depend on the projection, and show only trends.", "added_atoms": [{"atoms": "2 H, bonded to 1 Ga", "height_over_those_Å": 1.28, "Bader_charge_e": -0.34, "Löwdin_charge_e": -0.07, "H–Ga": {"length_Å": 1.55, "ICOHP_eV": -5.88, "ICOBI": 0.91}}, {"atoms": "2 H, bonded to 1 As", "height_over_those_Å": 1.19, "Bader_charge_e": -0.21, "Löwdin_charge_e": 0.04, "H–As": {"length_Å": 1.51, "ICOHP_eV": -5.98, "ICOBI": 0.95}}], "lowest_and_highest_added_atom_over_the_starting_top_Å": [0.81, 1.17], "mean_distance_to_the_nearest_like_added_atom_Å": {"H": 3.78}, "the_surface's_atoms": [{"atoms": "2 As, bonded to 1 H of the added atoms", "rise_Å": -0.36, "Bader_charge_e": [-0.63, -0.31], "change_of_Löwdin_charge_e": 0.19, "back_bonds_an_atom": {"before": 3.0, "kept": 3.0}, "kept_back_bonds": {"to": "Ga", "length_Å": [2.435, 2.462], "ICOHP_eV": [-5.25, -4.87], "ICOBI": [0.933, 0.806]}}, {"atoms": "2 Ga, bonded to 1 H of the added atoms", "rise_Å": 0.53, "Bader_charge_e": [0.68, 0.88], "change_of_Löwdin_charge_e": -0.12, "back_bonds_an_atom": {"before": 3.0, "kept": 3.0}, "kept_back_bonds": {"to": "As", "length_Å": [2.416, 2.467], "ICOHP_eV": [-5.45, -4.74], "ICOBI": [0.938, 0.802]}}], "broken_back_bonds_in_the_cell": 0}, "levels_eV": {"about": "The edges are the highest filled and lowest empty levels on the mesh, from the vacuum over the top face. The whole slab's are often states of its untreated back, so the upper half's take only levels with a third or more of their weight above about the starting slab's middle, and can jump by 1 eV or more as a level crosses that share. They are a thin slab's, which may be surface states, and aren't the bulk's ionisation energy or electron affinity.", "edges": {"r²SCAN+rVV10": {"before": {"whole_slab": [-5.17, -4.08], "upper_half": [-5.17, -4.08]}, "after": {"whole_slab": [-5.1, -3.91], "upper_half": [-5.1, -3.91]}}, "HSE06": {"before": {"whole_slab": [-5.33, -3.91], "upper_half": [-5.33, -3.91]}, "after": {"whole_slab": [-5.27, -3.74], "upper_half": [-5.27, -3.74]}}}, "rise_of_the_vacuum_level_over_the_held_atoms'_potential": {"r²SCAN+rVV10": -0.09, "RPBE": -0.05, "rev-vdW-DF2": -0.06, "HSE06": -0.07}}, "other_structures": {"others_that_r²SCAN+rVV10_relaxed_to_within_0.01_to_0.2_eV_a_cell": 3, "some_with_other_sites_or_bonds (which needn't be the next lowest)": [{"r²SCAN+rVV10_energy_above_this_one_eV_a_cell": 0.67, "added_atoms": "2 H bonded to 1 Ga; 1 H bonded to 1 As; 1 H bonded to 1 As and 1 Ga, with at least one of those over 0.6 Å above it. Broken bonds of the surface's own: 0."}]}, "structure": {"about": "Relaxed in r²SCAN+rVV10, in Cartesian Å, and without its 36 deepest atoms.", "cell": [[11.98, 0.0, 0.0], [0.0, 11.295, 0.0], [0.0, 0.0, 28.0]], "added": ["H 0.03 4.71 11.63", "H 7.97 4.69 11.56", "H 10.00 7.88 11.31", "H 2.13 7.88 11.27"], "others": ["As 6.03 7.26 10.51", "As 9.97 1.60 10.47", "As 2.00 1.59 10.46", "As 5.99 1.59 10.45", "Ga 7.85 5.62 10.32", "Ga 11.94 5.53 10.32", "As 9.95 6.95 10.12", "As 1.98 6.96 10.08", "Ga 4.19 5.97 9.81", "Ga 11.97 0.44 9.79", "Ga 7.99 0.41 9.79", "Ga 4.00 0.41 9.77", "Ga 6.00 8.38 8.32", "Ga 1.97 2.79 8.30", "Ga 9.96 2.81 8.30", "Ga 6.04 2.79 8.28", "As 7.98 4.26 8.27", "As 11.97 4.23 8.25", "As 7.97 9.85 8.24", "As 11.97 9.88 8.23", "As 4.02 9.85 8.22", "As 4.01 4.18 8.21", "Ga 9.98 8.46 8.21", "Ga 1.99 8.51 8.17"]}, "run_times": ["r²SCAN+rVV10 relaxation of the starting surface in our DFT code, with other functionals' single points (60 atoms): 781 s on 16 vCPUs (AMD EPYC).", "r²SCAN+rVV10 relaxations of a gas in our DFT code, with other functionals' single points, 6 runs (1 to 4 atoms): 29 to 712 s each on 8 vCPUs (AMD EPYC, Intel Xeon).", "relaxations with the treatment undone, on the learned potential PET-MAD-S (1.6): 39 s on 16 vCPUs (Intel Xeon).", "r²SCAN+rVV10 relaxations of the surfaces that products leave behind, in our DFT code, with other functionals' single points (59 atoms): 2,454 s on 16 vCPUs (AMD EPYC).", "HSE06 single points in our DFT code, from r²SCAN+rVV10's states (60 atoms): 89 s on one H200.", "basin hopping on the learned potentials PET-MAD-XS and PET-MAD-S (1.6), 2 runs (64 atoms): 534 to 597 s each on 16 vCPUs (AMD EPYC, Intel Xeon).", "r²SCAN+rVV10 relaxations of a coverage's candidates in our DFT code, with other functionals' single points (64 atoms): 3,759 s on 16 vCPUs (Intel Xeon).", "relaxations with a learned potential, and not DFT, 2 runs (64 atoms): 1 s each on one shared H100.", "r²SCAN+rVV10 relaxations of the surfaces that products leave behind, in our DFT code, with other functionals' single points (62 atoms): 7,342 s on 32 vCPUs (Intel Xeon).", "HSE06 single points in our DFT code, from r²SCAN+rVV10's states (64 atoms): 171 s on one H100.", "a look for atoms to remove, on the learned potential PET-MAD-S (1.6): 36 s on 32 vCPUs (AMD EPYC 9755)."]}